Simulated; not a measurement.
{"formula": "C5H5Br5", "space_group": "P2_1/c", "property": "electric field gradients and quadrupole couplings", "method": {"name": "r²SCAN+rVV10", "program": "dft", "known_error": "In our tests on 74 crystals, 83 quadrupole couplings of various elements lay typically 10% from the measured ones, and within 25% four times in five, though small ones can be far off."}, "notes": ["The gradients are for atoms at rest. Vzz is the tensor's principal value of largest size. A coupling is the size of eQVzz/h, for the isotope's tabulated quadrupole moment Q (Stone, IAEA, INDC(NDS)-0833, 2021). A site's number counts its element's sites in the structure's order.", "Our tests had no ²H. Where water or a CH₃, NH₃ or NH₄ group turns, a measured coupling is an average, and can be far smaller.", "The remaining notes are on the crystal's structure and ground state.", "In a crystal of molecules, the gap in r²SCAN+rVV10 was typically 35 to 45% narrower than by G₀W₀ in our tests."], "values": {"sites": {"C1": {"Vzz_1e21_V_per_m2": 3.59, "asymmetry": 0.42}, "C2": {"Vzz_1e21_V_per_m2": 3.79, "asymmetry": 0.4}, "C3": {"Vzz_1e21_V_per_m2": 4.05, "asymmetry": 0.46}, "C4": {"Vzz_1e21_V_per_m2": 3.45, "asymmetry": 0.61}, "C5": {"Vzz_1e21_V_per_m2": 3.35, "asymmetry": 0.6}, "H1": {"Vzz_1e21_V_per_m2": 2.72, "asymmetry": 0.02, "isotope": "2H", "quadrupole_coupling_size_MHz": 0.188, "highest_NQR_line_MHz": 0.142}, "H2": {"Vzz_1e21_V_per_m2": 2.6, "asymmetry": 0.04, "isotope": "2H", "quadrupole_coupling_size_MHz": 0.18, "highest_NQR_line_MHz": 0.137}, "H3": {"Vzz_1e21_V_per_m2": 2.67, "asymmetry": 0.01, "isotope": "2H", "quadrupole_coupling_size_MHz": 0.185, "highest_NQR_line_MHz": 0.139}, "H4": {"Vzz_1e21_V_per_m2": 2.69, "asymmetry": 0.02, "isotope": "2H", "quadrupole_coupling_size_MHz": 0.186, "highest_NQR_line_MHz": 0.14}, "H5": {"Vzz_1e21_V_per_m2": 2.66, "asymmetry": 0.01, "isotope": "2H", "quadrupole_coupling_size_MHz": 0.184, "highest_NQR_line_MHz": 0.138}, "Br1": {"Vzz_1e21_V_per_m2": 73.9, "asymmetry": 0.02, "Vzz_axis": "towards a neighbouring C", "isotope": "79Br", "quadrupole_coupling_size_MHz": 552, "highest_NQR_line_MHz": 276}, "Br2": {"Vzz_1e21_V_per_m2": 76.1, "asymmetry": 0.03, "Vzz_axis": "towards a neighbouring C", "isotope": "79Br", "quadrupole_coupling_size_MHz": 568, "highest_NQR_line_MHz": 284}, "Br3": {"Vzz_1e21_V_per_m2": 76.8, "asymmetry": 0.02, "Vzz_axis": "towards a neighbouring C", "isotope": "79Br", "quadrupole_coupling_size_MHz": 573, "highest_NQR_line_MHz": 287}, "Br4": {"Vzz_1e21_V_per_m2": 76.2, "asymmetry": 0.02, "Vzz_axis": "towards a neighbouring C", "isotope": "79Br", "quadrupole_coupling_size_MHz": 569, "highest_NQR_line_MHz": 285}, "Br5": {"Vzz_1e21_V_per_m2": 78.8, "asymmetry": 0.02, "Vzz_axis": "towards a neighbouring C", "isotope": "79Br", "quadrupole_coupling_size_MHz": 588, "highest_NQR_line_MHz": 294}}}, "structure": {"cell": {"a": 10.562, "b": 8.35, "c": 11.104, "beta": 100.86}, "sites": [["C", "4e", 0.181, 0.0238, 0.4449], ["C", "4e", 0.1848, 0.6436, 0.892], ["C", "4e", 0.2186, 0.6093, 0.7671], ["C", "4e", 0.302, 0.0439, 0.2836], ["C", "4e", 0.301, 0.1021, 0.4147], ["H", "4e", 0.0983, 0.7145, 0.8905], ["H", "4e", 0.0936, 0.0831, 0.3971], ["H", "4e", 0.2661, 0.1339, 0.2149], ["H", "4e", 0.2615, 0.7095, 0.7272], ["H", "4e", 0.3866, 0.0632, 0.4787], ["Br", "4e", 0.0555, 0.5699, 0.6493], ["Br", "4e", 0.1697, 0.0372, 0.6172], ["Br", "4e", 0.3008, 0.1662, 0.9318], ["Br", "4e", 0.3277, 0.7292, 0.4859], ["Br", "4e", 0.4776, 0.0001, 0.2591]], "relaxed_in": "r²SCAN+rVV10", "starting_structure": "a measured one from the Crystallography Open Database"}, "ground_state": {"method": "r²SCAN+rVV10", "program": "dft", "energy_above_hull_meV_per_atom": 127, "magnetic_order": "none"}, "notes_on_the_results": {"notes": ["By Löwdin's projections, Br3's p orbital along the axis of Vzz holds 1.19 electrons, and the two across it 1.96 each on average; Br4's p orbital along the axis of Vzz holds 1.20 electrons, and the two across it 1.95 each on average; Br5's p orbital along the axis of Vzz holds 1.19 electrons, and the two across it 1.96 each on average. These counts move charge from anions to cations, so they compare only between sites with like neighbours, and to about 0.03 electron. In our tests such counts followed large changes of a gradient, but not always those of about 10%."]}, "run_times": {"this_property": ["r²SCAN+rVV10 single point with electric field gradients (60 atoms, 48 k-points): 19 s on 16 vCPUs (AMD EPYC).", "r²SCAN+rVV10 single point (60 atoms, 48 k-points): 52 s on 16 vCPUs (Intel Xeon).", "Together these used 19 vCPU-minutes."]}}